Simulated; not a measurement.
{"formula": "Sn4SbTeSe2", "space_group": "P2/m", "property": "electric field gradients and quadrupole couplings", "method": {"name": "r²SCAN+rVV10", "program": "dft", "known_error": "In our tests on 74 crystals, 83 quadrupole couplings of various elements lay typically 10% from the measured ones, and within 25% four times in five, though small ones can be far off."}, "notes": ["The gradients are for atoms at rest. Vzz is the tensor's principal value of largest size. A coupling is the size of eQVzz/h, for the isotope's tabulated quadrupole moment Q (Stone, IAEA, INDC(NDS)-0833, 2021). A site's number counts its element's sites in the structure's order.", "Spin–orbit coupling is left out, which can move the gradients at and beside Sn, Sb and Te. In our tests it moved some heavy elements' by next to nothing, and Bi's in Bi₂Se₃ by over half."], "caution": "Some of these results are doubtful; see the notes after them.", "structure": {"cell": {"a": 7.404, "b": 4.307, "c": 7.491, "beta": 109.57}, "sites": [["Sn", "2m", 0.2626, 0, 0.7595], ["Sn", "2n", 0.2561, 0.5, 0.2458], ["Sb", "1a", 0, 0, 0], ["Te", "1f", 0, 0.5, 0.5], ["Se", "1e", 0.5, 0.5, 0], ["Se", "1g", 0.5, 0, 0.5]], "relaxed_in": "r²SCAN+rVV10", "starting_structure": "a calculated one from the Alexandria database"}, "values": {"sites": {"Sn1": {"Vzz_1e21_V_per_m2": -7.1, "asymmetry": 0.03}, "Sn2": {"Vzz_1e21_V_per_m2": 6.76, "asymmetry": 0.21}, "Sb": {"Vzz_1e21_V_per_m2": 3.52, "asymmetry": 0.03, "Vzz_axis": "at 48° to its shortest bond (to Sn)", "isotope": "121Sb", "quadrupole_coupling_size_MHz": 46.3, "highest_NQR_line_MHz": 13.9}, "Te": {"Vzz_1e21_V_per_m2": 3.63, "asymmetry": 0.53}, "Se1": {"Vzz_1e21_V_per_m2": -3.49, "asymmetry": 0.05}, "Se2": {"Vzz_1e21_V_per_m2": -4.07, "asymmetry": 0.27}}}, "ground_state": {"method": "r²SCAN+rVV10", "program": "dft", "energy_above_hull_meV_per_atom": 62, "magnetic_order": "none"}, "notes_on_the_results": {"notes": ["At Sb, a coarser mesh of k-points changes the gradient by 15%.", "By Löwdin's projections, Sb's p orbital along the axis of Vzz holds 1.15 electrons, and the two across it 1.18 each on average. These counts move charge from anions to cations, so they compare only between sites with like neighbours, and to about 0.03 electron. In our tests an imbalance of under 0.2 electron followed the gradient poorly.", "At Sn1, Sn2, Te, Se1 and Se2, a coarser mesh of k-points may change the gradient by up to a quarter, or by 0.04 × 10²¹ V/m² where it is small."]}, "run_times": {"this_property": ["r²SCAN+rVV10 single point with electric field gradients, 2 runs (8 atoms): 23 s (864 k-points) and 38 s (1,760 k-points) on 16 vCPUs (AMD EPYC).", "r²SCAN+rVV10 single point (8 atoms, 384 k-points): 20 s on 16 vCPUs (AMD EPYC).", "Together these used 22 vCPU-minutes."]}}